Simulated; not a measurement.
{"formula": "MoGaGe", "space_group": "Fdd2", "property": "relaxed structure and formation energy", "method": {"name": "r²SCAN", "program": "dft", "known_error": "On alloys and other crystals with few anions or none in our tests, it missed measured formation enthalpies by 0.05 eV per atom and volumes by 1.5% on average. Its competing phases and elements may have used any of our builds. Put on one zero, their energies agreed within 0.13 meV per atom in nine of ten, but about one magnetic run in fifty ended in another state."}, "notes": ["A learned potential took the relaxation's first steps, and DFT finished it. No distortion of lower symmetry was looked for, except any that an order of spins or orbitals brings, so the crystal may be unstable against one.", "The hull is built from a list of measured and predicted phases of these elements, in the same method. Most of those were relaxed by a learned potential and then loosely by DFT, which in a few left the potential's cell as it was.", "In our tests the cohesive energies of 22 transition metals missed by 0.4 eV per atom on average, and a compound carries its elements' errors in proportion.", "The states at the Fermi level are averaged over about 0.1 eV.", "The formation energy is relative to bcc Mo, α-Ga and diamond Ge."], "values": {"formation_energy_eV_per_atom": -0.133, "energy_above_hull_meV_per_atom": 31, "cohesive_energy_eV_per_atom": 4.25, "band_gap_eV": 0.0, "states_at_fermi_level_per_eV_per_atom": 0.59, "unenhanced_sommerfeld_coefficient_mJ_per_K2_per_mol_of_atoms": 1.38, "density_g_per_cm3": 8.76, "volume_Å3_per_atom": 15.05, "magnetic_order": "none", "dimensions_of_bonding": 3, "is_polar": true, "nearest_neighbours_Å": {"Ga–Ge": 2.59, "Mo–Ga": 2.61}, "neighbours": {"Mo": "5 Ga (2 at 2.61, 2 at 2.80 and 1 at 2.84 Å), 5 Ge (2 at 2.62, 2 at 2.79 and 1 at 2.86 Å) and 4 Mo at 3.28 Å", "Ga": "5 Ge (2 at 2.59, 1 at 2.76 and 2 at 2.84 Å) and 5 Mo (2 at 2.61, 2 at 2.80 and 1 at 2.84 Å)", "Ge": "5 Ga (2 at 2.59, 1 at 2.76 and 2 at 2.84 Å) and 5 Mo (2 at 2.62, 2 at 2.79 and 1 at 2.86 Å)"}, "shortest_distances_of_other_pairs_Å": {"Ga–Ga": 3.28, "Ge–Ge": 3.28}, "lowest_mixture_of_other_formulas": [{"formula": "MoGa2", "space_group": "Cmcm", "share_of_atoms": 0.5, "formation_energy_eV_per_atom": -0.184, "structure_is_from": "Alexandria"}, {"formula": "MoGe2", "space_group": "Pnma", "share_of_atoms": 0.5, "formation_energy_eV_per_atom": -0.144, "structure_is_from": "the Materials Project"}], "energy_above_that_mixture_meV_per_atom": 31}, "structure": {"cell": {"a": 4.863, "b": 8.78, "c": 8.46}, "sites": [["Mo", "8a", 0, 0, 0], ["Ga", "8a", 0, 0, 0.3356], ["Ge", "8a", 0, 0, 0.6622]], "relaxed_in": "r²SCAN", "before_relaxation": {"source": "a calculated one from the Alexandria database", "space_group": "Fdd2", "cell": {"a": 4.909, "b": 8.853, "c": 8.51}, "sites": [["Mo", "8a", 0, 0, 0], ["Ga", "8a", 0, 0, 0.335], ["Ge", "8a", 0, 0, 0.6634]]}}, "notes_on_the_results": {"notes": ["Another structure of this formula, one built by analogy with a form of MoAlGe, in space group P3_212, lies 11 meV per atom below the crystal. That structure has a formation energy of −0.144 eV per atom and 15.0 Å³ per atom, and is listed with 9 atoms in its primitive cell. On its own mesh of k-points, that structure's gap is zero in r²SCAN.", "No lower state came from starting with parallel or opposed spins."]}, "run_times": {"relaxation_and_ground_state": ["The learned potential PET-MAD, first guess at the structure, which DFT may not use (6 atoms): 10 s on 4 vCPUs (AMD EPYC).", "r²SCAN single point, 8 runs (6 atoms): from 11 s (7×7×7 k-mesh, light settings) to 37 s (7×7×7 k-mesh, spin-polarised, light settings) on 4 vCPUs (Intel Xeon), summing to 3.1 min.", "r²SCAN single point, 4 runs (12 atoms, 180 k-points, spin-polarised, light settings): 11 to 27 s each on 16 vCPUs (Intel Xeon), summing to 67 s.", "r²SCAN relaxation (6 atoms, 432 k-points, 5 steps): 32 s on 4 vCPUs (Intel Xeon).", "r²SCAN single point with band energies (6 atoms, 8×8×8 k-mesh, bands at 428 k-points): 14 s on 16 vCPUs (Intel Xeon).", "Together these used 37 vCPU-minutes."]}}